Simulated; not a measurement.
{"formula": "Zr3InS", "space_group": "C2/m", "property": "electric field gradients and quadrupole couplings", "method": {"name": "r²SCAN", "program": "dft", "known_error": "In our tests on 74 crystals, 83 quadrupole couplings of various elements lay typically 10% from the measured ones, and within 25% four times in five, though small ones can be far off."}, "notes": ["The gradients are for atoms at rest. Vzz is the tensor's principal value of largest size. A coupling is the size of eQVzz/h, for the isotope's tabulated quadrupole moment Q (Stone, IAEA, INDC(NDS)-0833, 2021). A site's number counts its element's sites in the structure's order.", "Spin–orbit coupling is left out, which can move the gradients at and beside In. In our tests it moved some heavy elements' by next to nothing, and Bi's in Bi₂Se₃ by over half."], "caution": "Some of these results are doubtful; see the notes after them.", "values": {"sites": {"Zr1": {"Vzz_1e21_V_per_m2": 5.11, "asymmetry": 1.0, "isotope": "91Zr", "quadrupole_coupling_size_MHz": 21.7, "highest_NQR_line_MHz": 5.75}, "Zr2": {"Vzz_1e21_V_per_m2": 3.09, "asymmetry": 0.11, "isotope": "91Zr", "quadrupole_coupling_size_MHz": 13.1, "highest_NQR_line_MHz": 3.93}, "Zr3": {"Vzz_1e21_V_per_m2": 5.73, "asymmetry": 0.18, "isotope": "91Zr", "quadrupole_coupling_size_MHz": 24.4, "highest_NQR_line_MHz": 7.27}, "In": {"Vzz_1e21_V_per_m2": -11.1, "asymmetry": 0.96, "Vzz_axis": "towards a neighbouring Zr", "isotope": "115In", "quadrupole_coupling_size_MHz": 206, "highest_NQR_line_MHz": 31.7}, "S": {"Vzz_1e21_V_per_m2": -1.22, "asymmetry": 0.78, "isotope": "33S", "quadrupole_coupling_size_MHz": 2.04, "highest_NQR_line_MHz": 1.12}}}, "structure": {"cell": {"a": 14.052, "b": 3.61, "c": 8.363, "beta": 95.3}, "sites": [["Zr", "4i", 0.0351, 0, 0.2543], ["Zr", "4i", 0.2545, 0, 0.6626], ["Zr", "4i", 0.3788, 0, 0.0508], ["In", "4i", 0.4056, 0, 0.4371], ["S", "4i", 0.1967, 0, 0.1351]], "relaxed_in": "r²SCAN", "starting_structure": "a calculated one from the Alexandria database"}, "ground_state": {"method": "r²SCAN", "program": "dft", "energy_above_hull_meV_per_atom": 54, "magnetic_order": "none"}, "notes_on_the_results": {"notes": ["By Löwdin's projections, In's p orbital along the axis of Vzz holds 0.95 electrons, and the two across it 0.81 each on average. These counts move charge from anions to cations, so they compare only between sites with like neighbours, and to about 0.03 electron. In our tests an imbalance of under 0.2 electron followed the gradient poorly.", "At Zr1, Zr2, Zr3 and S, a coarser mesh of k-points may change the gradient by up to a quarter, or by 0.04 × 10²¹ V/m² where it is small.", "Where the asymmetry is near 1, Vzz's sign and axis say little.", "The remaining notes are on the crystal's structure and ground state.", "Another structure of this formula, one from Alexandria in space group Cmcm, lies 46 meV per atom below the crystal."]}, "run_times": {"this_property": ["r²SCAN single point with electric field gradients, 2 runs (10 atoms): 21 s (1,000 k-points) and 45 s (1,920 k-points) on 16 vCPUs (Intel Xeon).", "r²SCAN single point (10 atoms, 450 k-points): 20 s on 16 vCPUs (Intel Xeon).", "Together these used 23 vCPU-minutes."]}}